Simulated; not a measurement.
{"formula": "ZrO2", "space_group": "Pca2_1", "property": "point defect", "of": {"defect": "Pt on Zr's site"}, "method": {"name": "r²SCAN supercell at one k-point, searched from several starting structures in PBEsol, corrected for its size, and set against HSE06's band edges, with the energies of the states that are stable or nearly so from a larger supercell of 192 atoms", "program": "VASP 6.6.1, with our DFT code for the band edges and the permittivity, and pydefect 0.10.1 for the correction", "known_error": "Twenty-nine levels of Ti to Cu, nearly all in tetrahedral semiconductors, were 0.2 eV from measured ones on average, but both in gaps of over 3.5 eV were 0.8 too high; formation energies were 0.5 eV off for Schottky and Frenkel pairs, nearly all in halides, and a like calculation of neutral oxygen vacancies was 0.8 eV off; those tests had no larger supercell and no 4d or 5d guest."}, "notes": ["Charges from +2 to −4 were calculated, in a supercell of 96 atoms whose images lie 10.6 Å apart. There, at one mean-value k-point, away from Γ, VASP relaxed 65 defect structures with PBEsol, and then, with r²SCAN, the best at each charge that the defect held. A relaxation stops, often at its first step in the second functional, once it is predicted to gain under 4 meV more in the first or 8 meV in the second, and that gain is counted. One that runs out of steps may have up to 50 meV left. The size correction (after Kumagai and Oba) uses a static permittivity of 22 to 28 by axis.", "Where Pt has a partly filled d or f shell, its levels are less sure, since r²SCAN misplaces such a shell.", "Spin–orbit coupling is left out, though it is strong in the 5d shell of Pt, so any level or spin that involves that shell is less sure.", "The remaining notes are on the crystal's structure and ground state.", "The gap in r²SCAN is typically 20 to 30% too narrow, by our tests."], "caution": "Some of these results are doubtful; see the notes after them.", "structure": {"cell": {"a": 5.287, "b": 5.073, "c": 5.098}, "sites": [["Zr", "4a", 0.0306, 0.2336, 0], ["O", "4a", 0.1342, 0.4323, 0.3582], ["O", "4a", 0.2294, 0.9637, 0.7512]], "relaxed_in": "r²SCAN", "starting_structure": "a calculated one from the Materials Project"}, "values": {"host_band_gap_eV": 5.5, "stable_charges": [2, 1, 0, -1, -2, -4], "transition_levels": [{"charges": "+2/+1", "above_valence_band_eV": 0.66, "below_conduction_band_eV": 4.83}, {"charges": "+1/0", "above_valence_band_eV": 1.22, "below_conduction_band_eV": 4.27}, {"charges": "0/-1", "above_valence_band_eV": 2.85, "below_conduction_band_eV": 2.65}, {"charges": "-1/-2", "above_valence_band_eV": 3.04, "below_conduction_band_eV": 2.45}, {"charges": "-2/-4", "above_valence_band_eV": 3.91, "below_conduction_band_eV": 1.59}], "formation_energy_with_fermi_level_at_valence_band_top_eV": {"+2": -0.23, "+1": 0.43, "0": 1.66, "-1": 4.51, "-2": 7.55, "-3": 12.01, "-4": 15.37}, "formation_energy_with_fermi_level_in_mid_gap_eV": 1.66, "growth_for_these_energies": {"favours_the_defect": "most", "chemical_potentials_from_elements_at_0_K_eV": {"Pt": 0.0, "Zr": -8.98}, "in_equilibrium_with": ["O₂ gas at 1000 K and 1 bar", "elemental Pt"]}, "unpaired_electrons": {"+2": 2, "+1": 1, "0": 0, "-1": 1, "-2": 0, "-4": 0}, "capture_of_a_carrier": {"charge_before": -1, "captures": "hole", "zero_phonon_line_eV": 2.85, "relaxation_energy_eV": 1.39, "mean_phonon_energy_meV": 44, "huang_rhys_factor": 31.5, "classical_barrier_to_nonradiative_capture_eV": 0.38, "emission_peak_if_radiative_eV": 1.46, "emission_width_at_300_K_eV": 0.7}}, "ground_state": {"method": "r²SCAN", "program": "our DFT code", "energy_above_hull_meV_per_atom": 17, "magnetic_order": "none"}, "notes_on_the_results": {"notes": ["Aligned by the mean electrostatic potential, HSE06's valence-band top lies 0.73 eV below r²SCAN's, and its conduction-band bottom 0.38 eV above r²SCAN's, whose gap is 4.39 eV with the supercell's settings. Unless it is said below, a deep level stays put while those edges move, so its depth changes by that edge's shift.", "With r²SCAN, VASP also relaxed the states that are stable or nearly so in a larger supercell, of 192 atoms whose images lie 14.4 Å apart, and corrected them likewise. That changed their energies by +0.08 eV at +2, +0.02 eV at +1, +0.01 eV at 0, −0.01 eV at −1, +0.01 eV at −2, −0.02 eV at −3 and +0.05 eV at −4. The results include those changes, while the structures, the relaxation that follows a capture and any other state's energy are the first cell's. Counting from the valence-band top, the first cell alone gave (+2/+1) at 0.73 eV; (+1/0) at 1.24 eV; (0/−1) at 2.86 eV; (−1/−2) at 3.03 eV; (−2/−4) at 3.89 eV.", "The level (−2/−4) takes more than one electron at once (negative U), and there the charge −3 lies 0.55 eV higher.", "At a charge of 0, it has 6 O at 2.01 to 2.09 Å, where Zr had 7 O at 2.04 to 2.27 Å (of which 1 O is now 2.96 Å away), and lies 0.4 Å off the site. At a charge of −1, with one unpaired electron and 66% of the atoms' spin on one Pt, it has 5 O at 2.03 to 2.24 Å, where Zr had 7 O at 2.04 to 2.27 Å (of which 2 O are now 2.63 to 2.81 Å away), and lies 0.3 Å off the site. At a charge of +1, with one unpaired electron and 75% of the atoms' spin on one O and one Pt, it has 6 O at 1.94 to 2.07 Å, where Zr had 7 O at 2.04 to 2.27 Å (of which 1 O is now 2.95 Å away), and lies 0.3 Å off the site. At a charge of +2, with two unpaired electrons and 62% of the atoms' spin on one Pt and one O, it has 6 O at 1.89 to 2.03 Å, where Zr had 7 O at 2.04 to 2.27 Å (of which 1 O is now 2.95 Å away), and lies 0.3 Å off the site. At a charge of −2, it has 4 O at 1.98 to 2.05 Å, where Zr had 7 O at 2.04 to 2.27 Å (of which 3 O are now 2.89 to 3.33 Å away), and lies 0.9 Å off the site.", "At a charge of −1 the defect can capture a hole from the valence-band top, which frees 2.85 eV. The atoms then move, by 4.0 amu^½ Å in mass-weighted distance, and give 1.39 eV to phonons, so the emission peaks at 1.46 eV. Of that relaxation, 0.29 eV is the correction for the cell's size, mostly for the ions' polarisation beyond it. The motion and its forces are only those within the cell. By the forces that set off that motion, the phonons' mean energy is 44 meV, and so the Huang–Rhys factor is 31. That makes the band 0.58 eV wide at half its height in the cold, and 0.70 eV at 300 K. The two states' parabolas cross 0.38 eV up, which is the classical barrier to capture without light. Any error in HSE06's gap passes into these energies. Stiff modes rule the phonons' mean energy, so the Huang–Rhys factor is a lower bound. This isn't the light of a transition within Pt's own d or f shells, which wasn't calculated. The hole is taken from its band's edge, though by this method it first traps itself in this crystal, by 0.52 eV, which would lower the zero-phonon line by as much. In our tests in GaN, this method's emission peaks were 0.15 to 0.9 eV too low.", "O₂ is taken as no richer than at 1000 K and 1 bar, and all else is at 0 K. With the Fermi level less than 0.11 eV above the valence-band top, or less than 1.72 eV below the conduction-band bottom, its energy is below zero, so it would form until it had pushed the Fermi level back.", "The level (+2/+1) lies inside r²SCAN's own valence band, and would leave the gap if it moved with that edge to HSE06's. By this method, the last hole at a charge of +2 is bound hardly more deeply, if at all, than one that traps itself in the perfect crystal, which gains 0.52 eV with its self-interaction avoided. So it may belong or pass to the host, and that charge may not be stable. The charge −1 is stable by only 0.10 eV, which is within this method's error, so it may not be stable at all. Its structure at a charge of −4 isn't described here, and may differ by bonds that are broken or made. Each charge's spin was chosen at a k-point that splits degenerate levels, and in PBEsol unless another came close there, so a higher one may be the true one. An electron that might trap itself beside it wasn't sought. Only the nearest neighbours are listed, so longer bonds may be left out. HSE06 often makes so wide a gap too narrow, by a few tenths of an eV or, in the widest, by over 2 eV, so levels may lie further from one edge or both than is given, and one just inside the true gap may be missed. The edges' error also passes into the formation energies of charged states, and of those with a shallow or localised carrier.", "The functionals r²SCAN, HSE06 and DD-RSH-CAM agree that this defect can turn positive (a donor level) or negative (an acceptor level), and that it is stable at a charge of +2, +1, 0, −1, −2 and −4. A level counts here however deep it is, and needn't dope the crystal. Of the levels that can be compared, (+2/+1) differs most: r²SCAN, HSE06 and DD-RSH-CAM put it 12%, 5% and 16% of the way up their gaps, and differ by 11% of the gap. These results aren't independent: each hybrid starts from r²SCAN's structures and spins and tries no other charge, and r²SCAN takes HSE06's band edges.", "Across a series of dopants on Zr's site in this crystal, r²SCAN, HSE06 and DD-RSH-CAM agree on the trend of the levels that all three give as values. Among 12 dopants, 24 pairs of those levels have the same charges and lie at least 5% of the gap apart in some functional, and all three put 24 of these pairs in the same order. That leaves out any level that one of them doesn't settle, on which they may agree less. On whether a dopant can turn positive, negative, both or neither anywhere in the gap, they agree for 9 of the 10 whose stable charges all three give.", "The remaining notes are on the crystal's structure and ground state.", "The crystal lies 17 meV per atom above another structure of this formula, a measured one (COD 2300296) in space group P2_1/c."]}, "run_times": {"this_property": ["Our DFT code, r²SCAN single point (12 atoms, 72 k-points): 4 s on 4 vCPUs (AMD EPYC).", "Our DFT code, HSE06 single point with band energies (12 atoms, 36 k-points, bands at 8 k-points): 55 s on 16 vCPUs (Intel Xeon).", "Our DFT code, r²SCAN single point with band energies (12 atoms, 128 k-points, bands at 4 k-points): 6 s on 4 vCPUs (AMD EPYC).", "Our DFT code, r²SCAN DFPT Γ-point phonons, permittivity and Born charges with their ground state (12 atoms, 72 k-points, further k-points of its own for the field's response): 13 s on 16 vCPUs (AMD EPYC).", "pydefect, finite-size charge corrections, 75 runs: 2 to 4 s each on 4 vCPUs (AMD EPYC), summing to 3.0 min.", "Its runs, timed or not, include those on the perfect crystal, and any on an element, but not those behind its hull of competing phases."]}}